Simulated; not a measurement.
{"formula": "La5IrSe4", "space_group": "I4/mmm", "property": "band gap", "method": {"name": "HSE06, without phonons or spin–orbit coupling", "program": "dft", "known_error": "In our tests HSE06 closed several narrow gaps, of up to 0.3 eV, and an optical one of 0.75 eV. A zero can also be false where the real crystal has a lower symmetry."}, "notes": ["The calculation keeps the crystal's symmetry, so it could miss a gap that needs orbitals or charges to order, or atoms to pair."], "structure": {"cell": {"a": 4.306, "c": 30.12}, "sites": [["La", "2a", 0, 0, 0], ["La", "4e", 0, 0, 0.2034], ["La", "4e", 0, 0, 0.4086], ["Ir", "2b", 0, 0, 0.5], ["Se", "4e", 0, 0, 0.102], ["Se", "4e", 0, 0, 0.3051]], "relaxed_in": "r²SCAN+rVV10", "starting_structure": "a calculated one from the Alexandria database"}, "values": {"band_gap_eV": 0.0, "band_gap_with_spin_orbit_eV": null}, "ground_state": {"method": "r²SCAN+rVV10", "program": "dft", "energy_above_hull_meV_per_atom": 23, "band_gap_eV": 0.0, "band_gap_with_spin_orbit_eV": 0.0, "magnetic_order": "none"}, "notes_on_the_results": {"notes": ["HSE06 with spin–orbit coupling wasn't run, since so plain a metal would have no gap with it either."]}, "run_times": {"this_property": ["HSE06 single point with band energies (10 atoms, 49 k-points, bands at 11 k-points): 39 s on 16 vCPUs (AMD EPYC).", "HSE06 single point (10 atoms, 49 k-points): 29 s on 16 vCPUs (AMD EPYC).", "Together these used 18 vCPU-minutes."]}}